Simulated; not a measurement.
{"formula": "SrMg2AuSn", "space_group": "I4mm", "property": "relaxed structure and formation energy", "method": {"name": "r²SCAN", "program": "dft", "known_error": "On alloys and other crystals with few anions or none in our tests, it missed measured formation enthalpies by 0.05 eV per atom and volumes by 1.5% on average. Its competing phases and elements may have used any of our builds. Put on one zero, their energies agreed within 0.13 meV per atom in nine of ten, but about one magnetic run in fifty ended in another state."}, "notes": ["A learned potential took the relaxation's first steps, and DFT finished it. No distortion of lower symmetry was looked for, except any that an order of spins or orbitals brings, so the crystal may be unstable against one.", "The values with spin–orbit coupling rest on a further run, with no atom moved. All the others leave it out.", "The hull is built from a list of measured and predicted phases of these elements, in the same method. Most of those were relaxed by a learned potential and then loosely by DFT, which in a few left the potential's cell as it was.", "In our tests the cohesive energies of 22 transition metals missed by 0.4 eV per atom on average, and a compound carries its elements' errors in proportion.", "The states at the Fermi level are averaged over about 0.1 eV.", "The formation energy is relative to fcc Sr (ferromagnetic in r²SCAN, unlike the real metal; the moments lower that metal by about 8 meV per Sr atom), hcp Mg, fcc Au and grey Sn.", "Our list of phases has no other structure of this formula, so none was compared.", "r²SCAN puts grey tin, the reference for Sn, about 0.1 eV per atom too far below white tin, the metal (against the real difference in Mehl et al., arXiv:2010.07168). So a metal's formation energy can be about 0.1 eV too high for each Sn atom, as our fit to measured intermetallics also finds, with a wide scatter. That changes its energy above the hull only where elemental Sn is a competing phase."], "values": {"formation_energy_eV_per_atom": -0.597, "energy_above_hull_meV_per_atom": 47, "cohesive_energy_eV_per_atom": 2.98, "band_gap_eV": 0.0, "states_at_fermi_level_per_eV_per_atom": 0.41, "unenhanced_sommerfeld_coefficient_mJ_per_K2_per_mol_of_atoms": 0.96, "density_g_per_cm3": 5.84, "volume_Å3_per_atom": 25.71, "magnetic_order": "none", "formation_energy_with_spin_orbit_eV_per_atom": -0.606, "band_gap_with_spin_orbit_eV": 0.0, "states_at_fermi_level_with_spin_orbit_per_eV_per_atom": 0.41, "dimensions_of_bonding": 3, "is_polar": true, "nearest_neighbours_Å": {"Au–Sn": 2.76, "Mg–Au": 2.76, "Sr–Sn": 3.5}, "neighbours": {"Sr": "4 Sn at 3.50 Å, 4 Au at 3.58 Å and 8 Mg (4 at 3.79 and 4 at 3.83 Å)", "Mg": "2 Au at 2.76 Å, 2 Sn at 2.91 Å, 4 Mg at 3.25 Å and 4 Sr (2 at 3.79 and 2 at 3.83 Å) [distorted cuboctahedron]", "Au": "1 Sn at 2.76 Å, 4 Mg at 2.76 Å and 4 Sr at 3.58 Å", "Sn": "1 Au at 2.76 Å, 4 Mg at 2.91 Å and 4 Sr at 3.50 Å"}, "lowest_mixture_of_other_formulas": [{"formula": "SrMgSn", "space_group": "Pnma", "share_of_atoms": 0.6, "formation_energy_eV_per_atom": -0.667, "structure_is_from": "the Materials Project"}, {"formula": "MgAu", "space_group": "Pm-3m", "share_of_atoms": 0.4, "formation_energy_eV_per_atom": -0.61, "structure_is_from": "the Materials Project"}], "energy_above_that_mixture_meV_per_atom": 47}, "structure": {"cell": {"a": 4.602, "c": 12.138}, "sites": [["Sr", "2a", 0, 0, 0], ["Mg", "4b", 0, 0.5, 0.2479], ["Au", "2a", 0, 0, 0.622], ["Sn", "2a", 0, 0, 0.3948]], "relaxed_in": "r²SCAN", "before_relaxation": {"source": "a calculated one from the Open Quantum Materials Database", "space_group": "I4mm", "cell": {"a": 4.593, "c": 12.301}, "sites": [["Sr", "2a", 0, 0, 0], ["Mg", "4b", 0, 0.5, 0.2459], ["Au", "2a", 0, 0, 0.619], ["Sn", "2a", 0, 0, 0.3931]]}}, "notes_on_the_results": {"notes": ["No moments survive from a start with parallel spins."]}, "run_times": {"relaxation_and_ground_state": ["The learned potential PET-MAD, first guess at the structure, which DFT may not use (5 atoms): 15 s on 4 vCPUs (Intel Xeon).", "r²SCAN single point, 4 runs (5 atoms): from 7 s (243 k-points, light settings) to 16 s (800 k-points) on 4 vCPUs (AMD EPYC), summing to 43 s.", "r²SCAN relaxation (5 atoms, 288 k-points, 4 steps): 15 s on 4 vCPUs (AMD EPYC).", "r²SCAN single point with band energies (5 atoms, 400 k-points, bands at 153 k-points): 21 s on 4 vCPUs (AMD EPYC).", "r²SCAN single point with density of states (5 atoms, 147 k-points, 1,176-point k-mesh for the density of states): 18 s on 4 vCPUs (AMD EPYC).", "r²SCAN+SOC single point with density of states (5 atoms, 147 k-points, 1,176-point k-mesh for the density of states): 13 s on 16 vCPUs (AMD EPYC).", "Together these used 11 vCPU-minutes."]}}